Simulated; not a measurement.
{"series": "N in place of O, in a stack of monoclinic HfO₂(010) between TiN(001) electrodes, by its depth", "what_changes": "its depth", "about": "These values are gathered from the members' own records, and the series may have further members that aren't given here. A pair of members is compared in the methods that have both. The methods disagree on it if two put it in opposite orders, each by more than any stated margin, and it's otherwise too close to tell if one is within that margin. Signs are counted likewise. A percentage is null where the mean size is within the margin. Agreement between methods doesn't show that they're right.", "quantities": [{"quantity": "the formation energy at the electrode's Fermi level, with atoms from their elements, in eV"}, {"quantity": "the shift of the electron barrier at the nearer interface, in eV", "methods_and_checks": ["Plane-wave PAW DFT, with waves that fade out about a cutoff of 510 eV and end at 561, a shifted 2×2×1 k-mesh and 0.2 eV of Gaussian smearing, extrapolated to none. The meta-GGA r²SCAN relaxed all the atoms, and so did the screened hybrid HSE06 for a defect that was put over 3.5 Å into the oxide. The other values, with the meta-GGA LAK's and the GGA PBEsol's, are single points on r²SCAN's structures. Each functional's last run had a search for lower electronic states, and a free spin unless a note says otherwise. A hybrid gives the oxide the widest gap of these, and is the least suited to the metal. Against 10 measured barriers for electrons, in stacks with stoichiometric interfaces, HSE06 was 1.34 eV off on average (42% of their size), mostly too low. That failed our check, as it did no better between like cases than predicting no change. Against 8 measured barriers for electrons, in stacks with oxidised interfaces, HSE06 was 0.80 eV off on average (25% of their size), mostly too low. That failed our check, as it did no better between like cases than predicting no change. A defect's shift of the barrier had the measured sign in 9 of 9 cases in HSE06, as a median over sites, though 7 of those medians were under 0.1 eV. No formation energy or size of a shift was checked. The cell is neutral, so any charge on the defect comes from the electrodes, whose Fermi level sets it. Every value is for this cell's 9.4 × 10¹³ defects per cm², with no correction to a lone defect. Inside the oxide that density favours smaller charges, lowers a positive defect's levels and raises a negative one's. No value has vibrations or temperature. The electrode has drawn O outwards, so that the oxide's outer layers are rebuilt and have O vacancies of their own. "], "members": [{"member": "2.1 Å from the electrode's outer plane at interface 1, where O126 had three Hf and one Ti", "note": "In r²SCAN Hf129 has left its site, 2.8 Å from the electrode's outer plane at interface 1, for a place 2.9 Å away and 2.3 Å from the electrode's outer plane at interface 1. O137 also moved by over 1.7 Å. So the values are of the defect together with that rearrangement. In r²SCAN the bonding also changed over 5 Å from the defect (Hf131–O149, Hf153–O174, O149–Hf157 and Hf153–O169), which is particular to this model, and the bands' shifts include that dipole. Atoms there moved by up to 1.5 Å, so in another cell the energy could differ by half an eV or more. The barrier's shift is this form's, and not the defect's in general. In r²SCAN another form, in which no atom has left its site, is 1.30 eV higher, and at this cell's density shifts it by +0.20 eV instead of −0.01. The clean oxide has filled states of its own in its gap, 0.6 eV under the Fermi level in r²SCAN.", "HSE06": 0.0, "r²SCAN": -0.01, "PBEsol": -0.01}, {"member": "4.3 Å from the electrode's outer plane at interface 1, in the monoclinic HfO₂, where O148 had three Hf", "note": "In r²SCAN O150 and O137 have moved in a chain, so in effect one O has left its site, 4.4 Å from the electrode's outer plane at interface 1, in the monoclinic HfO₂, for a place 4.9 Å away and 4.3 Å from the electrode's outer plane at interface 1, in the monoclinic HfO₂. So the values are of the defect together with that rearrangement. The values in LAK are of another structure than r²SCAN's lowest. In LAK Hf131 has left its site, 2.3 Å from the electrode's outer plane at interface 1, for a place 2.0 Å away and 3.3 Å from the electrode's outer plane at interface 1, in the monoclinic HfO₂. So the values are of the defect together with that rearrangement. The functionals give it different charges, as the electrode's gain shows, and so different shifts. In HSE06 and r²SCAN the bonding also changed over 5 Å from the defect (O137–Hf157 and Hf154–O173), which is particular to this model, and the bands' shifts include that dipole. Atoms there moved by up to 2.2 Å, so in another cell the energy could differ by half an eV or more. The barrier's shift is this form's, and not the defect's in general. In r²SCAN another form, in which no atom has left its site, is 0.71 eV higher, and at this cell's density shifts it by +0.30 eV instead of +0.12. The clean oxide has filled states of its own in its gap, 0.6 eV under the Fermi level in r²SCAN.", "HSE06": 0.11, "r²SCAN": 0.12}], "agreement": {"margin": 0.02, "all methods": {"on_each_member's_sign": {"agree": 1, "disagree": 0, "too_close_to_tell": 1}, "on_each_pair's_order": {"agree": 1, "disagree": 0}}, "r²SCAN against HSE06": {"on_each_member's_sign": {"agree": 1, "disagree": 0, "too_close_to_tell": 1}, "on_each_pair's_order": {"agree": 1, "disagree": 0}, "mean_difference": 0.0, "mean_absolute_difference_as_percent_of_the_mean_size": 18.2, "mean_absolute_difference_in_changes_between_members_as_percent_of_their_mean_size": 18.2}}}]}